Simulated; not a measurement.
{"formula": "CH6BeBr3P", "space_group": "Pc", "property": "band gap", "method": {"name": "HSE06, without phonons or spin–orbit coupling, but for the values that name the coupling", "program": "dft"}, "notes": ["Coordinates of k are in the reciprocal axes of the conventional cell."], "caution": "The crystal's structure or ground state is in some doubt; see the notes after the results.", "values": {"band_gap_eV": 5.89, "gap_type": "indirect, but nearly direct", "valence_top_at": "zone-boundary point k = (0.5, 0.5, 0)", "conduction_bottom_at": "Γ", "least_direct_gap_eV": 5.91, "least_direct_gap_at": "Γ", "band_gap_with_spin_orbit_eV": 5.82}, "structure": {"cell": {"a": 7.933, "b": 5.797, "c": 17.524, "beta": 110.64}, "sites": [["Be", "2a", 0, 0.2302, 0], ["Be", "2a", 0.2414, 0.2588, 0.6447], ["C", "2a", 0.4686, 0.0685, 0.3614], ["C", "2a", 0.748, 0.4429, 0.1611], ["P", "2a", 0.4898, 0.0557, 0.4659], ["P", "2a", 0.7446, 0.4717, 0.2622], ["H", "2a", 0.3358, -0.0058, 0.8237], ["H", "2a", 0.388, 0.2311, 0.4834], ["H", "2a", 0.4309, 0.1538, 0.9867], ["H", "2a", 0.4831, 0.2479, 0.3464], ["H", "2a", 0.5721, 0.0387, 0.8518], ["H", "2a", 0.5692, 0.496, 0.2628], ["H", "2a", 0.6692, 0.0874, 0.5168], ["H", "2a", 0.768, 0.3879, 0.6388], ["H", "2a", 0.6203, 0.3703, 0.1219], ["H", "2a", 0.8191, 0.2753, 0.3089], ["H", "2a", 0.8478, 0.3394, 0.8034], ["H", "2a", 0.8592, 0.3305, 0.1628], ["Br", "2a", 0.0087, 0.0112, 0.6021], ["Br", "2a", 0.0346, 0.0371, 0.9021], ["Br", "2a", 0.2297, 0.4798, 0.0459], ["Br", "2a", 0.2231, 0.4314, 0.7486], ["Br", "2a", 0.4886, 0.0685, 0.6641], ["Br", "2a", 0.7495, 0.42, 0.9617]], "relaxed_in": "r²SCAN+rVV10", "starting_structure": "a calculated one from the Alexandria database"}, "ground_state": {"method": "r²SCAN+rVV10", "program": "dft", "energy_above_hull_meV_per_atom": 0, "band_gap_eV": 5.12, "magnetic_order": "none"}, "notes_on_the_results": {"notes": ["The gap with spin–orbit coupling is HSE06's, less the 0.07 eV that the coupling takes from the gap in r²SCAN on this structure.", "The remaining notes are on the crystal's structure and ground state.", "The crystal's relaxation moved far from the starting structure."], "on_the_method": {"known_error": "In our tests on ten ionic halides to which it gave 4 to 6 eV, HSE06 was 1.1 to 2.6 eV narrower than the measured band gap."}}, "run_times": {"this_property": ["HSE06 single point with band energies (48 atoms, 8 k-points, bands at 4 k-points): 45 s on 32 vCPUs (Intel Xeon).", "r²SCAN single point (48 atoms, 12 k-points): 30 s on 4 vCPUs (Intel Xeon).", "r²SCAN single point (48 atoms, 60 k-points): 18 s on 16 vCPUs (AMD EPYC).", "r²SCAN single point with band energies, 2 runs (48 atoms, 12 k-points): 19 s (bands at 21 k-points) and 55 s (bands at 41 k-points) on 16 vCPUs (Intel Xeon).", "r²SCAN+SOC single point with band energies (48 atoms, 12 k-points, with a search for the band edges over many further k-points): 2.1 min on 16 vCPUs (AMD EPYC).", "Together these used 84 vCPU-minutes.", "Of these, the runs added for a study of the band edges with spin–orbit coupling (methods run: r²SCAN, r²SCAN+SOC) used 60 vCPU-minutes.", "A calculation may also rest on runs that weren't added for it."]}}